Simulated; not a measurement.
{"formula": "Bi3SBr7", "space_group": "P3m1", "property": "effective masses", "method": {"name": "r²SCAN+rVV10 without spin–orbit coupling or phonons, as the bare bands' conductivity masses, averaged over each edge's carriers at 300 K", "program": "The DFT code and BoltzTraP2 26.3.1"}, "notes": ["A carrier's mass is the harmonic mean over directions.", "The distance to the next band is the least at one k-point, among the states within 0.1 eV of the edge.", "Spin–orbit coupling on its heavy atoms can change the masses markedly.", "Coordinates of k are in the reciprocal axes of the conventional cell.", "The remaining notes are on the crystal's structure and ground state.", "Without spin–orbit coupling, the gap in r²SCAN+rVV10 of a compound of Pb, Bi or Po can be far wider than the real one, as it is in PbTe and Bi₂Te₃.", "With spin–orbit coupling a gap in r²SCAN+rVV10 is usually too narrow, so it needn't be nearer the real one than the gap without."], "caution": "Some of these results are doubtful; see the notes after them.", "structure": {"cell": {"a": 8.17, "c": 6.344}, "sites": [["Bi", "3d", 0.1607, 0.8393, 0], ["S", "1a", 0, 0, 0.2295], ["Br", "1b", "1/3", "2/3", 0.7147], ["Br", "3d", 0.5029, 0.4971, 0.2502], ["Br", "3d", 0.8343, 0.1657, 0.7298]], "relaxed_in": "r²SCAN+rVV10", "starting_structure": "a calculated one, made by putting other elements into a structure from the Materials Project or the Crystallography Open Database and relaxing it with the learned potential PET-OMat"}, "values": {"electron_mass_mₑ": 0.49, "electron_masses_by_direction_mₑ": {"in the ab plane": 0.34, "along c": 7.7}, "electron_density_of_states_mass_mₑ": 0.82, "effective_density_of_conduction_states_at_300_K_per_cm3": 1.9e+19, "conduction_bottom_at": "A", "distance_to_the_next_conduction_band_eV": 0.49, "hole_mass_mₑ": 3.1, "hole_masses_by_direction_mₑ": {"in the ab plane": 2.5, "along c": 6.3}, "hole_density_of_states_mass_mₑ": 11, "effective_density_of_valence_states_at_300_K_per_cm3": 8.6e+20, "valence_top_at": "near k = (0, 0.4, 0.29)", "distance_to_the_next_valence_band_eV": 0.0}, "ground_state": {"method": "r²SCAN+rVV10", "program": "dft", "energy_above_hull_meV_per_atom": 15, "magnetic_order": "none"}, "notes_on_the_results": {"notes": ["HSE06 puts the valence top at K, so the holes' masses may differ from these."], "on_the_method": {"known_error": "We have no test on bands as narrow as its holes', whose masses depend strongly on the functional, and whose real carriers often hop as small polarons."}}, "run_times": {"this_property": ["r²SCAN+rVV10 single point with band energies, 2 runs (11 atoms, 36 k-points): 9 s (bands at 1 k-point) and 29 s (bands at 26 k-points) on 4 vCPUs.", "r²SCAN+rVV10 single point with band energies, 4 runs (11 atoms, 36 k-points): from 13 s (bands at 174 k-points) to 30 s (bands at 320 k-points) on 16 vCPUs (AMD EPYC), summing to 73 s.", "BoltzTraP2, band interpolation and Boltzmann transport (11 atoms, 4 bands, 413 irreducible k-points): 5 s on 4 vCPUs (AMD EPYC).", "Together these used 22 vCPU-minutes."]}}